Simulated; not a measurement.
{"formula": "BaIn(BF4)F2", "space_group": "P1", "property": "spin–orbit splittings at the band edges", "method": {"name": "r²SCAN with spin–orbit coupling", "program": "dft", "known_error": "In our tests on 11 semiconductors with no atom heavier than tellurium, r²SCAN's split-off energies were typically 5% under the measured ones (in Carrier and Wei, arXiv:cond-mat/0403409), while its gaps are usually too narrow, and its spin splittings have had only one test against measurement (Sakano et al., arXiv:1205.3005)."}, "notes": ["The bands, and so the gap, were made self-consistent with spin–orbit coupling, with no atom moved.", "Coordinates of k are in the reciprocal axes of the conventional cell.", "The remaining notes are on the crystal's structure and ground state.", "The gap of a halide in r²SCAN is typically 25 to 35% too narrow, by our tests."], "caution": "The crystal's structure or ground state is in some doubt; see the notes after the results.", "structure": {"cell": {"a": 4.511, "b": 4.8, "c": 7.401, "alpha": 70.74, "beta": 73.52, "gamma": 90.17}, "sites": [["Ba", "1a", 0, 0, 0], ["In", "1a", 0.63, 0.7345, 0.6176], ["B", "1a", 0.2752, 0.3627, 0.2911], ["F", "1a", 0.1318, 0.5813, 0.8339], ["F", "1a", 0.2669, 0.202, 0.4864], ["F", "1a", 0.3943, 0.6591, 0.2364], ["F", "1a", 0.4608, 0.2396, 0.1544], ["F", "1a", 0.589, 1.0221, 0.8134], ["F", "1a", 0.9752, 0.361, 0.2693]], "relaxed_in": "r²SCAN", "starting_structure": "a calculated one from the Alexandria database"}, "values": {"r²SCAN_gap_without_the_coupling_eV": 3.95, "r²SCAN_gap_with_the_coupling_eV": 3.93, "valence_top_at": "near k = (−0.5, 0.5, 0.02)", "conduction_bottom_at": "zone-boundary point k = (0, 0, 0.5)", "valence_spin_splitting_meV": 0, "valence_spin_splitting_coefficient_α_eV_Å": "under 0.05", "conduction_spin_splitting_meV": 0, "conduction_spin_splitting_coefficient_α_eV_Å": 0.07}, "ground_state": {"method": "r²SCAN", "program": "dft", "energy_above_hull_meV_per_atom": 52, "magnetic_order": "none"}, "notes_on_the_results": {"notes": ["Without the coupling, neither edge is a threefold level that lies clear of the other bands, so no split-off energy is given.", "Spins at the valence edge: the band's two branches lie within 1 meV of each other. Near the zone-boundary point k = (0.5, −0.5, 0) they have no splitting that is linear in k, or one with a coefficient under 0.05 eV Å. The fit gives about 0.024, which is too small to be resolved here.", "Spins at the conduction edge: the band's two branches lie within 1 meV of each other. Near the zone-boundary point k = (0, 0, 0.5) they part by 2αk, with a linear coefficient α of 0.07 eV Å roughly along [2 −3 −1], 0.06 roughly along [3 1 0], and next to nothing at right angles to both. The spins circle round the point at right angles to k, in Rashba's pattern. Their component along any one axis makes up at most 60% of their squared length, with each direction of k weighted by its splitting squared. Rashba's pattern makes up 98% of the spins' squared length, with the same weights.", "The remaining notes are on the crystal's structure and ground state.", "The crystal's relaxation moved far from the starting structure."]}, "run_times": {"this_property": ["r²SCAN+SOC single point with band energies (9 atoms, 72 k-points, with a search for the band edges over many further k-points): 57 s on 16 vCPUs (Intel Xeon)."]}}